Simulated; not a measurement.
{"formula": "ScPd2AgAl2", "space_group": "P-3m1", "property": "electric field gradients and quadrupole couplings", "method": {"name": "r²SCAN", "program": "our DFT code", "known_error": "In our tests on 74 crystals, 83 quadrupole couplings of various elements lay typically 10% from the measured ones, and within 25% four times in five, though small ones can be far off."}, "notes": ["The gradients are for atoms at rest. Vzz is the tensor's principal value of largest size. A coupling is the size of eQVzz/h, for the isotope's tabulated quadrupole moment Q (Stone, IAEA, INDC(NDS)-0833, 2021).", "The gradient at Pd is what is left of large parts that cancel. In our repeats of gradients over 0.3 × 10²¹ V/m² that passed our other checks, our DFT code's and VASP's sizes differed by over a quarter at 3 of 36 sites of Pd and 12 of 55 of Pt."], "caution": "Some of these results are doubtful; see the notes after them.", "structure": {"cell": {"a": 4.397, "c": 5.864}, "sites": [["Sc", "1a", 0, 0, 0], ["Pd", "2d", "1/3", "2/3", 0.2525], ["Ag", "1b", 0, 0, 0.5], ["Al", "2d", "1/3", "2/3", 0.7052]], "relaxed_in": "r²SCAN", "starting_structure": "a calculated one from the Alexandria database"}, "values": {"sites": {"Sc": {"Vzz_1e21_V_per_m2": -2.18, "asymmetry": 0.0, "isotope": "45Sc", "quadrupole_coupling_size_MHz": 11.6, "highest_NQR_line_MHz": 2.48}, "Pd": {"Vzz_1e21_V_per_m2": 5.16, "asymmetry": 0.0, "isotope": "105Pd", "quadrupole_coupling_size_MHz": 82.4, "highest_NQR_line_MHz": 24.7}, "Ag": {"Vzz_1e21_V_per_m2": null}, "Al": {"Vzz_1e21_V_per_m2": 2.45, "asymmetry": 0.0, "Vzz_axis": "along c (towards a neighbouring Pd)", "isotope": "27Al", "quadrupole_coupling_size_MHz": 8.68, "highest_NQR_line_MHz": 2.6}}}, "ground_state": {"method": "r²SCAN", "program": "our DFT code", "energy_above_hull_meV_per_atom": 83, "magnetic_order": "none"}, "notes_on_the_results": {"notes": ["In 10²¹ V/m², Vzz comes out as +0.36 (asymmetry 0.00) at Ag. That isn't given as a value, since it changes much with the k-points.", "By Löwdin's projections, Al's p orbital along the axis of Vzz holds 0.72 electrons, and the two across it 0.88 each on average. These counts move charge from anions to cations, so they compare only between sites with like neighbours, and to about 0.03 electron. In our tests an imbalance of under 0.2 electron followed the gradient poorly.", "At Sc and Pd, a coarser mesh of k-points may change the gradient by up to a quarter, or by 0.04 × 10²¹ V/m² where it is small."]}, "run_times": {"this_property": ["Our DFT code, r²SCAN single point with electric field gradients (6 atoms, 4,500 k-points): 9 s on 16 vCPUs (AMD EPYC).", "Our DFT code, r²SCAN single point with electric field gradients (6 atoms, 2,304 k-points): 24 s on 4 vCPUs (AMD EPYC).", "Our DFT code, r²SCAN single point (6 atoms, 972 k-points): 14 s on 4 vCPUs (AMD EPYC).", "Together these used 4.9 vCPU-minutes."]}}